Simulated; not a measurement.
{"formula": "Si", "space_group": "Fd-3m", "property": "relaxed structure and ground state", "method": {"name": "PBE", "program": "VASP 6.6.1", "in_general": "The crystal is relaxed with density functional theory in VASP, a plane-wave PAW code, using PBE, a GGA functional, with spin. DFT starts from a learned potential's guess (PET-MAD or PET-OMat) where that lies near the starting structure, and from the starting structure too where the guess goes far. A few collinear magnetic orders are tried wherever a moment survives, and the relaxation keeps the starting symmetry unless such an order lowers it. All this is at 0 K, for perfectly ordered crystals, without zero-point energy, spin–orbit coupling, a Hubbard U or long-range dispersion forces. VASP gives the energies, forces and stresses, and our own optimiser moves the atoms and the cell, with the stress corrected for the finite cutoff."}, "structure": {"origin_choice": 2, "cell": {"a": 5.471}, "sites": [["Si", "8a", 0.125, 0.125, 0.125]], "relaxed_in": "PBE", "starting_structure": "a measured one from the Crystallography Open Database", "before_relaxation": {"space_group": "Fd-3m", "origin_choice": 2, "cell": {"a": 5.431}, "sites": [["Si", "8a", 0.125, 0.125, 0.125]]}}, "values": {"volume_Å3_per_atom": 20.47, "density_g_per_cm3": 2.28, "formation_energy_eV_per_atom": 0.0, "band_gap_eV": 0.61, "least_direct_gap_eV": 2.56, "magnetic_order": "none"}, "measured": ["Measured at an unlisted temperature: a = 5.431 Å (Nyman et al., Journal of the American Chemical Society, 2009; COD 4104917). The relaxed volume is 2.2% larger."], "notes_on_the_results": {"notes": ["Relaxed Si: space group Fd-3m, 2 atoms in the primitive cell, 20.47 Å³ per atom, 2.28 g/cm³", "Neighbours: Si has 4 Si at 2.37 Å [tetrahedron].", "Formation energy: 0.000 eV per atom, from Si (space group Fd-3m).", "Magnetism: no moments survive from a start with parallel spins.", "Band gap (PBE): 0.61 eV, indirect, from Γ to a point near k = (0.86, 0, 0). The least direct gap is 2.56 eV, at Γ. Here k is in the reciprocal axes of the conventional cell."]}, "run_times": {"this_calculation": ["VASP, PBE single point, 2 runs (2 atoms): 4 s (5×5×5 k-mesh, spin-polarised, light settings) and 7 s (8×8×8 k-mesh) on 16 vCPUs.", "The learned potential PET-OMat, finite-difference Hessian to precondition DFT's relaxation (2 atoms): 13 s on 4 vCPUs (Intel Xeon).", "VASP, PBE relaxation (2 atoms, 6×6×6 k-mesh, 2 steps): 17 s on 16 vCPUs (AMD EPYC).", "VASP, PBE single point with band energies (2 atoms, 8×8×8 k-mesh, bands at 139 k-points): 12 s on 16 vCPUs (AMD EPYC).", "Together these used 12 vCPU-minutes."]}}